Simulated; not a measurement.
{"formula": "MnBr2", "space_group": "R-3m", "property": "magnetocrystalline anisotropy and orbital moments", "method": {"name": "r²SCAN with spin–orbit coupling, in the projected form, by second variation", "program": "dft", "known_error": "On insulators with first-row d³ or high-spin d⁵ ions in our tests, it missed the measured anisotropy by up to 0.35 meV per magnetic atom. On eight of those in the DFT code, second variation missed by up to 0.13 meV, which was half of that crystal's measured value, and gave the wrong sign for one with a tiny anisotropy. r²SCAN has no unique form for spins that can tilt. On 60 random magnets with small cells, in the DFT code but with older PAW data and coarser k-meshes, the spin–orbit part in its multicollinear form, which we trust less, differed from the projected form's by a median of 21%, and had the other sign for 6. In the projected form, second variation came within 10% of self-consistent runs for 56 of the 58 of those that had both."}, "notes": ["These values belong to the calculated collinear order, which may well not be the real one, and another order would have others.", "The anisotropy is for 0 K, and includes the dipolar energy. We haven't tested the orbital moments against measurements.", "The remaining notes are on the crystal's structure and ground state.", "In our tests on five chlorides and bromides, the gap in r²SCAN with a U was up to 1.5 eV too narrow.", "r²SCAN+U+rVV10 can choose the wrong magnetic order, or give one to a crystal that really has none."], "caution": "Some of these results are doubtful; see the notes after them.", "values": {"anisotropy_constant_MJ_per_m3": -0.29, "anisotropy_energy_meV_per_magnetic_atom": -0.15, "easy_plane_at_right_angles_to": "c", "direction_is_clear_of_the_known_error": false, "orbital_moments_μB": {"spins along c": {"Mn": 0.012, "Br": 0.002}, "spins along a": {"Mn": 0.012, "Br": 0.003}}}, "structure": {"cell": {"a": 3.862, "c": 18.772}, "sites": [["Mn", "3a", 0, 0, 0], ["Br", "6c", 0, 0, 0.2525]], "relaxed_in": "r²SCAN+U+rVV10 (U = 1.7 eV on Mn)", "starting_structure": "a calculated one from the Materials Project"}, "ground_state": {"method": "r²SCAN+U+rVV10", "program": "dft", "energy_above_hull_meV_per_atom": 0, "magnetic_order": "antiferromagnetic"}, "notes_on_the_results": {"notes": ["In the calculated order, spins are parallel out to 3.86 Å, and opposed in all of the Mn–Mn pairs at 6.64 Å and in none at 6.69 Å. The real crystal's pattern can be another.", "Spin–orbit coupling is added to the collinear state by second variation. In r²SCAN the spin moments within atomic spheres are Mn ±4.52, Br ±0.09 μB. This calculation leaves out the U, so its moments and gap differ from the ground state's. Without spin–orbit coupling, and on a rough k-mesh, the gap is about 2.7 eV.", "The spins come out lying in the plane at right angles to c. Along c they cost 0.146 meV per magnetic atom more, so K = −0.290 MJ/m³. In our tests on insulators semilocal functionals have missed by as much as this K, so which direction is easiest is in some doubt.", "In meV per magnetic atom, the energy along a less that along c is made of +0.035 from spin–orbit coupling in second variation and −0.181 from the dipolar fields between the atoms (without a sample's shape). Half the change in each element's spin–orbit energy is Mn +0.015, Br +0.019. That splits what two elements cause together equally between them, and would add up to the first part if second order were exact.", "Orbital moments are means over a site's atoms, projected on orthogonalised (Löwdin) atomic orbitals, in second variation, and positive where parallel to the atom's spin.", "The dipolar part is summed over the spin density of the run without spin–orbit coupling. It leaves out each atom's field on itself, taking an atom to be all the points that lie nearest to it. With touching spheres as the atoms, it would be −0.180 meV per magnetic atom, in place of −0.181.", "In its projected form, r²SCAN sees the spin density only along the direction that is being tested, so a tilt of the spins away from that direction has no exchange field.", "The finest k-mesh has 800 points, with a smearing of 0.05 eV. The directions are compared by their free energies at that smearing. The PAW data and the cutoff, of 528 eV, are the defaults of the DFT code."]}, "run_times": {"this_property": ["r²SCAN single point (6 atoms, 100 k-points, spin-polarised): 5 s on 4 vCPUs (Intel Xeon).", "NumPy and SciPy, dipolar sum over the spin density: 2 s on 4 vCPUs (Intel Xeon).", "r²SCAN single point with force-theorem magnetic anisotropy, continued from the converged state, 2 runs (6 atoms, 100 k-points, spin-polarised): 14 s and 41 s (800-point k-mesh for the non-self-consistent bands) on 4 vCPUs (Intel Xeon).", "Together these used 4.1 vCPU-minutes."]}}